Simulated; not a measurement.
{"formula": "TaSiTe", "space_group": "P4/nmm", "property": "band gap", "method": {"name": "HSE06, without phonons or spin–orbit coupling, but for the values that name the coupling", "program": "dft", "known_error": "In our tests HSE06 closed several narrow gaps, of up to 0.3 eV, and an optical one of 0.75 eV. A zero can also be false where the real crystal has a lower symmetry."}, "notes": ["The calculation keeps the crystal's symmetry, so it could miss a gap that needs orbitals or charges to order, or atoms to pair."], "values": {"band_gap_eV": 0.0, "band_gap_with_spin_orbit_eV": 0.0}, "structure": {"origin_choice": 2, "cell": {"a": 3.517, "c": 10.178}, "sites": [["Ta", "2c", 0.25, 0.25, 0.1915], ["Si", "2a", 0.75, 0.25, 0], ["Te", "2c", 0.25, 0.25, 0.665]], "relaxed_in": "r²SCAN+rVV10", "starting_structure": "a calculated one from the Alexandria database"}, "ground_state": {"method": "r²SCAN+rVV10", "program": "dft", "energy_above_hull_meV_per_atom": 57, "band_gap_eV": 0.0, "band_gap_with_spin_orbit_eV": 0.0, "magnetic_order": "none"}, "notes_on_the_results": {"notes": ["When HSE06 is made self-consistent with spin–orbit coupling, there is still no gap."]}, "run_times": {"this_property": ["HSE06 single point with band energies (6 atoms, 128 k-points, bands at 5 k-points): 14 s on 16 vCPUs (AMD EPYC).", "HSE06 single point (6 atoms, 128 k-points): 11 s on 16 vCPUs (AMD EPYC).", "r²SCAN+SOC single point with band energies (6 atoms, 200 k-points, with a search for the band edges over many further k-points): 9 s on 16 vCPUs (AMD EPYC).", "HSE06+SOC single point with band energies (6 atoms, 128 k-points, bands at 1 k-point): 62 s on 16 vCPUs (AMD EPYC).", "r²SCAN single point, 2 runs (6 atoms): 5 s (100 k-points) and 10 s (726 k-points) on 4 vCPUs (AMD EPYC).", "r²SCAN single point with band energies (6 atoms, 384 k-points, bands at 168 k-points): 12 s on 4 vCPUs (AMD EPYC).", "Together these used 27 vCPU-minutes."]}}